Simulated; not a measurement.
{"formula": "LaPtSn3", "space_group": "Cmmm", "property": "surface energy and work function", "of": {"face": "(0 0 1)", "termination": "half a plane of LaSn, with PtSn2 at 2.28 Å beneath it as cut"}, "method": {"name": "r²SCAN on a slab", "program": "dft", "known_error": "In our r²SCAN tests, work functions were 0.2 eV too low on average and up to 0.7 (37 faces of 16 crystals), and five elements' mean surface energies within 21% of measurement; compounds' are untested."}, "notes": ["The surface stress is rough: in our test on one face of a metal, it went from 0.8 to 1.9 N/m with the mesh and the thickness.", "The cut leaves half of one plane on each side, and a face that ends in a whole plane can have very different values.", "The cut breaks 14.0 La–Sn (3.48 to 3.64 Å), 8.8 Sn–Sn (2.85 to 3.25 Å), 7.0 La–Pt (3.51 Å) and 3.5 Pt–Sn (2.66 Å) bonds per nm², for the two new faces together.", "The slab is bare and stoichiometric. A learned potential (PET-OMat) chose its cut and starting positions, from which r²SCAN relaxed it, with its middle held. A reconstruction may have been missed, and no other thickness was tried.", "The values leave out spin–orbit coupling.", "The remaining notes are on the crystal's structure and ground state.", "r²SCAN puts grey tin, the reference for Sn, about 0.1 eV per atom too far below white tin, the metal (against the real difference in Mehl et al., arXiv:2010.07168). So a metal's formation energy can be about 0.1 eV too high for each Sn atom, as our fit to measured intermetallics also finds, with a wide scatter. That changes its energy above the hull only where elemental Sn is a competing phase."], "values": {"surface_energy_J_per_m2": 1.03, "work_function_eV": 3.62, "tensile_surface_stress_averaged_over_directions_N_per_m": 1.1, "outer_atoms_move_out_from_slab_middle_A": {"La": -0.41, "Sn": 0.09}}, "structure": {"cell": {"a": 4.624, "b": 24.687, "c": 4.561}, "sites": [["La", "4i", 0, 0.1672, 0], ["Pt", "4j", 0, 0.3867, 0.5], ["Sn", "4i", 0, 0.4424, 0], ["Sn", "4j", 0, 0.0579, 0.5], ["Sn", "4j", 0, 0.282, 0.5]], "relaxed_in": "r²SCAN", "starting_structure": "a calculated one from the Alexandria database", "slab": {"atoms": 30, "thickness_A": 13.7, "surface_cell": {"a": 4.62, "b": 12.56, "gamma": 79.4}}}, "ground_state": {"method": "r²SCAN", "program": "dft", "energy_above_hull_meV_per_atom": 11, "magnetic_order": "none"}, "notes_on_the_results": {"notes": ["Another cut of this face gives 1.0 J/m², as the mean of its two sides."]}, "run_times": {"this_property": ["The learned potential PET-OMat, first guess at the structure, which DFT may not use (10 atoms): 7 s on 4 vCPUs (AMD EPYC).", "The learned potential PET-OMat, screening and relaxations of candidate slabs, 3 runs (at most 112 atoms): from 28 s (1 face) to 5.1 min (14 faces) on 16 vCPUs, summing to 6.5 min.", "r²SCAN relaxation in a fixed cell, 4 runs (cell with vacuum): from 15 s (10 atoms, 64 k-points, 5 steps) to 2.4 min (30 atoms, 24 k-points, 13 steps) on 16 vCPUs, summing to 5.2 min.", "r²SCAN single point, 6 runs: from 21 s (10 atoms, 864 k-points) to 1.7 min (40 atoms, 45 k-points, cell with vacuum) on 16 vCPUs (Intel Xeon), summing to 5.7 min.", "r²SCAN single point (10 atoms, 144 k-points, cell with vacuum): 39 s on 4 vCPUs (Intel Xeon).", "Together these used 4.7 vCPU-hours.", "These runs were for 4 cuts of its faces together."]}}